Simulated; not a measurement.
{"formula": "LaAsS3", "space_group": "Pna2_1", "property": "spontaneous polarisation and its reversal", "method": {"name": "r²SCAN, with a search for a non-polar structure from which the Berry phase could be followed, at 0 K", "program": "The DFT code, with our own scripts for that search", "known_error": "In our tests on eight crystals a second program repeated the reference's energy within about 4 meV per atom, but those references all had sound paths to their crystals, and lay less than 200 meV per atom above them."}, "notes": ["The reference was relaxed with its symmetry held, and is given with its own axes, origin and order of sites.", "Of six far references that were found, DFT was given only the two that a learned potential, PET-OMat, chose after relaxing each itself. No value here is the potential's.", "References were sought only in the crystal's primitive cell. An antipolar order that needs a larger cell wasn't tried, and could lie far lower, even below the crystal.", "The remaining notes are on the crystal's structure and ground state.", "The gap in r²SCAN is typically 20 to 30% too narrow, by our tests."], "caution": "Some of these results are doubtful; see the notes after them.", "values": {"spontaneous_polarisation_μC_per_cm2": null, "switching_barrier_upper_bound_meV_per_atom": null, "polar_well_depth_upper_bound_meV_per_atom": null, "ideal_switching_field_upper_bound_MV_per_cm": null, "reference_energy_above_the_crystal_meV_per_atom": 65.7, "reference_structure": {"space_group": "Pnma", "cell": {"a": 7.225, "b": 9.56, "c": 6.547}, "sites": [["La", "4c", 0.0939, 0.25, 0.4651], ["As", "4a", 0, 0, 0], ["S", "4c", 0.469, 0.25, 0.6146], ["S", "8d", 0.1896, 0.5538, 0.6821]]}}, "structure": {"cell": {"a": 7.515, "b": 6.637, "c": 9.602}, "sites": [["La", "4a", 0.1109, 0.0406, 0], ["As", "4a", 0.0415, 0.5381, 0.2138], ["S", "4a", 0.0327, 0.3591, 0.4955], ["S", "4a", 0.1695, 0.8214, 0.3019], ["S", "4a", 0.2017, 0.8502, 0.6826]], "relaxed_in": "r²SCAN", "starting_structure": "a calculated one from the Alexandria database"}, "ground_state": {"method": "r²SCAN", "program": "dft", "energy_above_hull_meV_per_atom": 39, "magnetic_order": "none"}, "notes_on_the_results": {"notes": ["No polarisation or barrier is given. The reference is a non-polar structure halfway to the reversed crystal, but it has no gap, or one under 0.15 eV, in r²SCAN (whose gaps are usually too narrow). Each atom is taken straight to a nearby place of its kind in the reversed copy, so routes on which a group turns far, and most on which layers slide, aren't tried.", "With no path to it, a reference this high says little of how firmly the crystal is polar, and no depth is given for the polar well.", "The search went on to far references, which take a large shear, or a shift of over 1.2 Å for some atom or 0.56 Å as a root mean square. Their paths' values are printed only for comparison, since a real crystal may well not switch by so long a route.", "A far one, in space group C222_1, lies 115 meV per atom above the crystal. Its unrelaxed path's barrier is 115 meV per atom, and it carries 23.0 μC/cm².", "A far one, in space group Pnna, lies 129 meV per atom above the crystal. Its unrelaxed path's barrier is 129 meV per atom, and it carries 23.0 μC/cm².", "The remaining notes are on the crystal's structure and ground state.", "Another structure of this formula, one built by analogy with a form of LaAsO₃, in space group P2_1/m, lies 33 meV per atom below the crystal."]}, "run_times": {"this_property": ["r²SCAN relaxation, 6 runs (20 atoms): from 10 s (24 k-points, 5 steps) to 23 s (36 k-points, 6 steps) on 16 vCPUs (AMD EPYC), summing to 99 s.", "r²SCAN single point, 2 runs (20 atoms, 96 k-points): 29 to 33 s each on 4 vCPUs (AMD EPYC).", "r²SCAN single point (20 atoms, 108 k-points): 8 s on 16 vCPUs (AMD EPYC).", "r²SCAN single point with band energies, 6 runs (20 atoms, 72 k-points): from 6 s (bands at 11 k-points) to 25 s (bands at 56 k-points) on 16 vCPUs (AMD EPYC), summing to 1.7 min.", "r²SCAN single point with band energies, 2 runs (20 atoms, 72 k-points): 25 s (bands at 4 k-points) and 28 s (bands at 7 k-points) on 4 vCPUs (AMD EPYC).", "The learned potential PET-OMat, screening of polarisation-switching paths (20 atoms, 6 paths): 26 s on 4 vCPUs (AMD EPYC).", "r²SCAN single point with Berry-phase polarisation, 15 runs (20 atoms, 100 k-points): 14 to 21 s each on 16 vCPUs (AMD EPYC), summing to 4.5 min.", "r²SCAN single point with Berry-phase polarisation, 5 runs (20 atoms, 100 k-points): 37 to 58 s each on 4 vCPUs (AMD EPYC), summing to 4.2 min.", "Together these used 2.6 vCPU-hours."]}}